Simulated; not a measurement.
{"series": "Si3H8* + Cl* → SiH3SiH2SiH2* + HCl* on PtSi(011)", "what_changes": "the layer that covers the face", "about": "These values are gathered from the members' own records, and the series may have further members that aren't given here. A pair of members is compared in the methods that have both. The methods disagree on it if two put it in opposite orders, each by more than any stated margin, and it's otherwise too close to tell if one is within that margin. Signs are counted likewise. A percentage is null where the mean size is within the margin. Agreement between methods doesn't show that they're right.", "quantities": [{"quantity": "the top above the reactants, in eV", "methods_and_checks": ["Plane-wave PAW DFT. rev-vdW-DF2 made the structures and vibrations, from starts that learned potentials proposed, and r²SCAN+rVV10, optB88-vdW and RPBE are single points on those structures. optB88-vdW is close kin to rev-vdW-DF2, so their agreement shows little. RPBE has no dispersion, so it binds large fragments too weakly, to the slab and to each other. A star marks what is adsorbed. Energies are electronic, with no zero-point energy unless they say so. PET-MAD ran with D3 dispersion. A covered cell keeps its whole layer, and no barrier to getting through that is counted. Against 15 barriers of small molecules on Ru, Rh, Ir and NiAl, derived from measurements (three are those of functionals that match molecular beams, one of them RPBE), the mean absolute error was 0.41 eV (46% of the mean size) in rev-vdW-DF2, 0.50 (55%) in r²SCAN+rVV10, 0.35 (39%) in optB88-vdW and 0.16 (18%) in RPBE. On average rev-vdW-DF2 put the 7 from the gas 0.56 eV (77%) too low, the 5 splittings on the surface 0.29 eV (31%) too low and the 3 recombinations 0.28 eV (22%) too high. In rev-vdW-DF2, 29 differences between them of over 0.2 eV (0.87 on average) were 58% off, and 86% had the right sign. So rev-vdW-DF2 missed our pass mark (0.2 eV and 25%, with differences under 50% off and 85% right in sign). RPBE met it. Trends between faces are barely tested. No measured case had a halogen, a precursor or a large ligand, or was on Mo or a silicide. That check is of clean faces. Among spectators only two values were checked, water's binding among O on Ru and CO's barrier to burning among O on Rh (with 0.44 of a layer, against the measured 0.5), and the mean absolute error was 0.18 eV (20% of the mean size) in rev-vdW-DF2, 0.33 (37%) in r²SCAN+rVV10, 0.18 (21%) in optB88-vdW and 0.27 (30%) in RPBE. These are too few for a pass."], "members": [{"member": "none", "rev-vdW-DF2": 1.31, "r²SCAN+rVV10": 1.31, "optB88-vdW": 1.44, "RPBE": 1.52}, {"member": "Cl*, 10 in the cell, or 6.3 a nm²", "note": "Its own record lists doubts. ", "rev-vdW-DF2": 1.53, "r²SCAN+rVV10": 1.61, "optB88-vdW": 1.8, "RPBE": 2.64}], "agreement": {"margin": 0.05, "all methods but RPBE": {"on_each_member's_sign": {"agree": 2, "disagree": 0}, "on_each_pair's_order": {"agree": 1, "disagree": 0}}, "all methods": {"on_each_member's_sign": {"agree": 2, "disagree": 0}, "on_each_pair's_order": {"agree": 1, "disagree": 0}}, "r²SCAN+rVV10 against rev-vdW-DF2": {"on_each_member's_sign": {"agree": 2, "disagree": 0}, "on_each_pair's_order": {"agree": 1, "disagree": 0}, "mean_difference": 0.04, "mean_absolute_difference_as_percent_of_the_mean_size": 2.8, "mean_absolute_difference_in_changes_between_members_as_percent_of_their_mean_size": 36.4}, "optB88-vdW against rev-vdW-DF2": {"on_each_member's_sign": {"agree": 2, "disagree": 0}, "on_each_pair's_order": {"agree": 1, "disagree": 0}, "mean_difference": 0.2, "mean_absolute_difference_as_percent_of_the_mean_size": 14.1, "mean_absolute_difference_in_changes_between_members_as_percent_of_their_mean_size": 63.6}, "RPBE against rev-vdW-DF2": {"on_each_member's_sign": {"agree": 2, "disagree": 0}, "on_each_pair's_order": {"agree": 1, "disagree": 0}, "mean_difference": 0.66, "mean_absolute_difference_as_percent_of_the_mean_size": 46.5, "mean_absolute_difference_in_changes_between_members_as_percent_of_their_mean_size": 409.1}}}]}